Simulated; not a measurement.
{"formula": "GeF3", "space_group": "Fm-3m", "property": "refractive index and optical absorption", "method": {"name": "r²SCAN by independent particles, moved to HSE06's gap, without excitons, local fields, phonons or spin–orbit coupling", "program": "dft", "known_error": "In our tests on 54 crystals with direct gaps over 1.2 eV, it missed the refractive index measured below the gap by 3% on average, while Abbe numbers were about a quarter too high, and absorption near the edge was often only half the measured."}, "notes": ["The onsets rest on HSE06's gap, which is too narrow in such halides, and leave out excitons, which lower a real edge and so take back part of that error. In our tests on five, that gap lay from 1.5 eV under the measured edge of absorption to 0.3 above it.", "The remaining notes are on the crystal's structure and ground state.", "The gap of a halide in r²SCAN is typically 25 to 35% too narrow, by our tests."], "caution": "The crystal's structure or ground state is in some doubt; see the notes after the results.", "values": {"refractive_index_at_long_wavelengths": 1.53, "electronic_permittivity": 2.34, "refractive_index_at_589_nm": 1.55, "abbe_number": 33, "onset_of_direct_absorption_at_1_per_μm_eV": 5.81, "onset_above_band_gap_eV": 0.65, "onset_of_direct_absorption_at_10_per_μm_eV": 5.82, "direct_absorption_at_589_nm_per_μm": 0, "efficiency_of_an_ideal_solar_cell_0.5_μm_thick_by_direct_absorption_percent": 0.0}, "structure": {"cell": {"a": 8.053}, "sites": [["Ge", "4a", 0, 0, 0], ["Ge", "4b", 0.5, 0.5, 0.5], ["F", "24e", 0.2241, 0, 0]], "relaxed_in": "r²SCAN", "starting_structure": "a calculated one, made by putting other elements into a structure from the Materials Project or the Crystallography Open Database and relaxing it with the learned potential PET-OMat"}, "ground_state": {"method": "r²SCAN", "program": "dft", "energy_above_hull_meV_per_atom": 34, "magnetic_order": "none"}, "notes_on_the_results": {"notes": ["Every transition is moved up by 0.92 eV, which makes the least direct gap 5.81 eV, as in HSE06. The band gap in HSE06 is 5.16 eV, and without phonons nothing is absorbed between the two.", "The transition across r²SCAN's least direct gap, at L, is allowed: its Kane energy 2|p|²/m is 3.87 eV, as a mean over polarisations.", "Up to 13 eV, the mean ε₂, smoothed, has peaks of 3.6 at 6.1 eV, 2.8 at 7.6 eV and 1.9 at 11.4 eV.", "The remaining notes are on the crystal's structure and ground state.", "Only estimates put some other structures of this formula higher, so one may still be lower. They rest partly on a stored DFT result in the DFT code's r²SCAN+rVV10, shifted by a fit to the scale of the DFT code's r²SCAN, and partly on a structure that a learned potential relaxed, and DFT didn't."]}, "run_times": {"this_property": ["HSE06 single point (8 atoms, 4×4×4 k-mesh): 7 s on 16 vCPUs (AMD EPYC).", "r²SCAN single point with independent-particle optics, 2 runs (8 atoms, 5×5×5 k-mesh): 4 s (1 k-point for the optics, 17 empty bands) and 20 s (28 empty bands) on 4 vCPUs (AMD EPYC).", "Together these used 3.5 vCPU-minutes."]}}